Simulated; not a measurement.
{"formula": "Mn7(PO4)6", "space_group": "P-1", "property": "effective masses", "method": {"name": "r²SCAN+U without spin–orbit coupling or phonons, as the bare bands' conductivity masses, averaged over each edge's carriers at 300 K", "program": "The DFT code and BoltzTraP2 26.3.1"}, "notes": ["A carrier's mass is the harmonic mean over directions.", "The distance to the next band is the least at one k-point, among the states within 0.1 eV of the edge.", "A density-of-states mass is that of one band with both spins which would hold as many carriers.", "The moments are held in their order, which a real crystal may have lost at 300 K. Another order, even of nearly the same energy, can halve or double a heavy mass.", "Values are capped at 50 mₑ. A heavier mass is only rough, and the interpolation's noise can make it far too light.", "These masses can depend strongly on the U, and with the same U two codes differed by a quarter in one of our tests. Real carriers in such a crystal may hop as small polarons, which are left out.", "Coordinates of k are in the reciprocal axes of the conventional cell.", "The remaining notes are on the crystal's structure and ground state.", "In our tests on oxides of divalent Mn or Ni, the gap in r²SCAN with a U was mostly too narrow, by up to 1.8 eV.", "r²SCAN+U can choose the wrong magnetic order, or give one to a crystal that really has none."], "caution": "Some of these results are doubtful; see the notes after them.", "values": {"electron_mass_mₑ": 2.2, "electron_masses_by_direction_mₑ": {"at 4° from a": 0.95, "at 17° from the normal to the ab plane": 3.3, "at 2° from the normal to the ac plane": 37}, "electron_density_of_states_mass_mₑ": 2.1, "effective_density_of_conduction_states_at_300_K_per_cm3": 7.4e+19, "conduction_bottom_at": "Γ", "distance_to_the_next_conduction_band_of_its_spin_eV": 0.16, "distance_to_the_conduction_bottom_of_the_other_spin_eV": 2.38, "hole_mass_mₑ": 5.5, "hole_masses_by_direction_mₑ": {"at 3° from a": 2.0, "at 4° from the normal to the ab plane": 30, "at 14° from b": "over 50"}, "hole_density_of_states_mass_mₑ": 6.0, "effective_density_of_valence_states_at_300_K_per_cm3": 3.7e+20, "valence_top_at": "near k = (−0.52, 0.3, 0.4)", "distance_to_the_next_valence_band_of_its_spin_eV": 0.0, "distance_to_the_valence_top_of_the_other_spin_eV": 0.23}, "structure": {"cell": {"a": 6.337, "b": 8.335, "c": 9.148, "alpha": 100.46, "beta": 108.38, "gamma": 103.18}, "sites": [["Mn", "1a", 0, 0, 0], ["Mn", "2i", 0.0631, 0.7543, 0.544], ["Mn", "2i", 0.2689, 0.8007, 0.2546], ["Mn", "2i", 0.3659, 0.4457, 0.1069], ["P", "2i", 0.1092, 0.6115, 0.8518], ["P", "2i", 0.2376, 0.1641, 0.7733], ["P", "2i", 0.392, 0.2248, 0.3654], ["O", "2i", 0.0186, 0.2041, 0.6654], ["O", "2i", 0.1019, 0.6113, 0.6835], ["O", "2i", 0.1156, 0.5217, 0.1606], ["O", "2i", 0.1454, 0.7821, 0.9625], ["O", "2i", 0.2246, 0.9807, 0.7141], ["O", "2i", 0.2279, 0.2008, 0.9433], ["O", "2i", 0.2413, 0.2572, 0.4621], ["O", "2i", 0.2731, 0.0511, 0.2377], ["O", "2i", 0.3123, 0.5347, 0.9222], ["O", "2i", 0.3678, 0.771, 0.5135], ["O", "2i", 0.4414, 0.369, 0.2867], ["O", "2i", 0.461, 0.2841, 0.7747]], "relaxed_in": "r²SCAN+U (U = 1.7 eV on Mn)", "starting_structure": "a calculated one from the Materials Project"}, "ground_state": {"method": "r²SCAN+U", "program": "dft", "energy_above_hull_meV_per_atom": 5, "magnetic_order": "ferrimagnetic", "kind_of_order_is_decided_in_this_method": false}, "notes_on_the_results": {"notes": ["Holes, whose edge lies at a point near k = (−0.52, 0.3, 0.4): 2.01 mₑ at 3° from a, 30.5 at 4° from the normal to the ab plane and 74 at 14° from b, with a harmonic mean of 5.51. Their density-of-states mass, that of one band with both spins which would hold as many carriers as all their valleys do, is 6.00 mₑ. At the edge's own wavevector, the next band of its spin lies 0.08 eV lower. Among the states within 0.1 eV of the edge, that vertical distance falls to zero. The other spin's edge lies about 0.23 eV lower.", "The gap of these bands, 0.53 eV, is well under HSE06's, 1.79, but HSE06 can overstate the gaps of such compounds, so either may be the nearer.", "The real crystal may be a metal, without these band edges.", "The remaining notes are on the crystal's structure and ground state.", "The magnetic order is undecided, since the lowest states are too close to rank with confidence.", "The gap depends on the order: in r²SCAN+U and on the same k-points, another state, with opposed spins and no net moment, has a gap that is 0.31 eV wider."], "on_the_method": {"known_error": "We have no test on magnets or on bands as narrow as its holes', whose masses depend strongly on the functional and the U, and whose real carriers often hop as small polarons."}}, "run_times": {"this_property": ["r²SCAN+U single point with band energies, 9 runs (37 atoms, 96 k-points, spin-polarised): from 30 s (bands at 1 k-point) to 2.4 min (bands at 264 k-points) on 16 vCPUs (AMD EPYC), summing to 15 min.", "BoltzTraP2, band interpolation and Boltzmann transport (37 atoms, 9 bands, 585 irreducible k-points): 6 s on 4 vCPUs (AMD EPYC).", "Together these used 4.1 vCPU-hours."]}}